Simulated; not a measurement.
{"formula": "C12H26Cl2N2O2", "space_group": "P-1", "property": "Bader charges", "method": {"name": "r²SCAN+rVV10, with Bader's analysis of the density", "program": "our DFT code", "known_error": "In our tests on over 100 crystals, our DFT code's and VASP's mean charges of an element differed by 0.01 e in the median, and by about 0.3 e at most, in perchlorates, where our DFT code's match a calculation with all the electrons."}, "notes": ["Sites are numbered by element in the order of the structure's list, and are given only where an element's atoms differ by 0.05 e or more.", "A Bader charge is not an oxidation state: in a salt it's usually smaller, and in an alloy it also counts how the atoms share the space.", "Our own script averages the atoms' charges, and gives any maximum of the density on a bond between two like atoms of a non-metal or metalloid to those atoms.", "The remaining notes are on the crystal's structure and ground state.", "In a crystal of molecules, the gap in r²SCAN+rVV10 was typically 35 to 45% narrower than by G₀W₀ in our tests."], "structure": {"cell": {"a": 5.702, "b": 7.066, "c": 9.888, "alpha": 104.45, "beta": 95.24, "gamma": 110.03}, "sites": [["C", "2i", 0.0167, 0.035, 0.4338], ["C", "2i", 0.1286, 0.8956, 0.8467], ["C", "2i", 0.1198, 0.7544, 0.7009], ["C", "2i", 0.1654, 0.7666, 0.946], ["C", "2i", 0.2954, 0.6224, 0.8693], ["C", "2i", 0.3268, 0.6707, 0.7276], ["H", "2i", 0.0194, 0.3307, 0.0385], ["H", "2i", -0.0225, 0.9, 0.3405], ["H", "2i", 0.0633, 0.3782, 0.3394], ["H", "2i", 0.0424, 0.0688, 0.1464], ["H", "2i", 0.1674, 0.7617, 0.4955], ["H", "2i", 0.1726, 0.4564, 0.8456], ["H", "2i", 0.2088, 0.1491, 0.4454], ["H", "2i", 0.291, 0.0457, 0.8709], ["H", "2i", 0.2754, 0.8677, 0.0511], ["H", "2i", 0.3475, 0.9865, 0.6225], ["H", "2i", 0.422, 0.4381, 0.6327], ["H", "2i", 0.4773, 0.6466, 0.9314], ["H", "2i", 0.5127, 0.7993, 0.741], ["O", "2i", 0.2966, 0.4975, 0.6096], ["N", "2i", 0.1662, 0.8646, 0.5902], ["Cl", "2i", 0.3596, 0.7269, 0.3004]], "relaxed_in": "r²SCAN+rVV10", "starting_structure": "a measured one from the Crystallography Open Database"}, "values": {"mean_charges_e": {"C": 0.19, "H": 0.15, "O": -1.19, "N": -1.13, "Cl": -0.76}, "charges_of_unlike_sites_e": {"C1": 0.3, "C2": 0.0, "C3": 0.29, "C4": 0.01, "C5": 0.0, "C6": 0.56, "H1": 0.02, "H2": 0.08, "H3": 0.09, "H4": 0.01, "H5": 0.48, "H6": 0.03, "H7": 0.07, "H8": 0.02, "H9": 0.01, "H10": 0.48, "H11": 0.6, "H12": 0.01, "H13": -0.01}, "mean_basin_volumes_Å3": {"C": 7.7, "H": 5.6, "O": 15.7, "N": 9.9, "Cl": 33.1}}, "ground_state": {"method": "r²SCAN+rVV10", "program": "our DFT code", "energy_above_hull_meV_per_atom": 115, "magnetic_order": "none"}, "run_times": {"this_property": ["Our DFT code, r²SCAN+rVV10 single point with Bader charges (44 atoms, 120 k-points): 15 s on 16 vCPUs (AMD EPYC)."]}}